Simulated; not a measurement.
{"film": "amorphous In–Ga–Zn oxide (In:Ga:Zn = 1:3:6)", "defect": "one H in an oxygen vacancy", "method": "Plane-wave PAW DFT in VASP 6.6.1, with the potentials In_d, Ga_d_GW, Zn, O and H, at 450 eV, in a periodic amorphous cell of about 72 metal atoms, made self-consistent at the one k-point (¼, ¼, ¼). Each run begins with a rough one in PBEsol, which in a charged cell gives a BRMIX warning, as it starts from neutral atoms. Every run is a single point at a structure that r²SCAN relaxed in our DFT code, in a cell that a learned potential had quenched. A defect's structure is a minimum from a search about one site. It needn't be the lowest there, nor its charge the stable one. The cell has one defect for about 100 O, and a uniform background cancels any charge. Its O are matched to the perfect film's by the least movement, which also names any vacant site, and a distance from the defect is from the nearest of that site and its H. r²SCAN and LAK are meta-GGAs, and HSE06 is a screened hybrid. A shift is a core electron's binding energy, as XPS sees it, less its element's mean in the perfect cell. An initial-state shift has no hole, and is that of the depth of r²SCAN's 1s level, for the metals too. A shift with the hole comes from the cost in total energy of taking an electron from one atom's O 1s, In 3d, Ga 2p or Zn 2p shell and out of the cell, while the valence electrons relax, without spin, and the atoms and the other core electrons are held. That cost less the 1s level's depth is set against its mean over eight O, or two atoms of that metal, drawn at random from the perfect cell, and the difference is added to the initial-state shift. A defect's cell is aligned with the perfect one on the levels of the half of the atoms that lie furthest from the defect. The atoms described are any hydroxyl's O, the nearest metal to any H on metal and, where electrons are trapped, the nearby metal or pair of metals whose spheres gain most s electrons in r²SCAN. Beside an H, those must also match the metals that hold the electrons in our DFT code. If that leaves no O or no metal, the most changed one is added, which is that within 4 Å whose 1s level the defect moves most, up or down. In, Ga and Zn count as bonded to O within 2.65, 2.35 and 2.5 Å, and to H within 2.45, 2.2 and 2.25, and H to O within 1.3.", "film's_making": "The film is modelled by 8 cubic, periodic and stoichiometric cells of 154 atoms, with no surface and no hydrogen of their own. A learned potential cooled each from a melt, at 10 K/ps from 1,900 to 700 K, at no pressure. r²SCAN relaxed the cells to zero pressure, though a cube keeps a shear stress of about 1 GPa, and aged them: it put a vacancy (neutral, and +2) or a proton at each O, or a hydride beside each metal atom, relaxed, undid that and relaxed again, and kept any form that was over 0.04 eV lower with no O–O or metal–metal bond. A wider search can still find lower ones. A sputtered or ALD film isn't made so, and its structure may differ.", "known_errors": "An initial-state shift can have the wrong sign beside a defect: in our first 450 or so defects, r²SCAN's hole added 0.4 to 1.0 eV at a hydroxyl, and took 0.3 to 1.0 eV from a metal with trapped electrons, 0.2 ± 0.1 from a hydride's metal and 0.1 ± 0.2 from an O beside a vacancy. Beside a charged defect that was alone, with no free carriers, the shifts would be roughly 0.2 eV higher for each positive charge and lower for each negative one, which can be 100% of them, and that isn't added. The few drawn atoms leave the zero of the shifts with a hole unsure by about 0.04 eV, or 8% of a shift of 0.5 eV. In five defects' cells, a cutoff of 600 eV or four k-points moved r²SCAN's shifts by at most 0.01 eV, or 2% of their mean size. Between gases, such shifts were within about 5% of those of PySCF with all electrons, though each metal had only two or three gases. No larger cell was tried, and no second code has repeated a film.", "lab_check": "Against hydroxyls' measured O 1s shifts in eight crystalline hydroxides and oxyhydroxides, r²SCAN's were 14% (0.16 eV) off on average, mostly too small, which passes our bar of 25%. LAK's and HSE06's were 12% off. In amorphous InGaZnO₄, ZnGa₂O₄ and ZnAl₂O₄, seven separations of O 1s from a metal's line, less the same in that metal's own oxide, were 92% (0.23 eV) off in r²SCAN, which misses that bar, though the sources themselves scatter by 0.1 to 0.3 eV. The shifts of metal–metal bonds in GaSe and InSe had the right sign and were 33% too small, but are too few for a test. No shift at a vacancy or a hydride was checked.", "series": "XPS shifts: single H atoms in oxygen vacancies in amorphous In–Ga–Zn oxide (In:Ga:Zn = 1:3:6)", "cell": {"name": "cell 4, site 91", "atoms_with_no_defect": "In7 Ga21 Zn42 O84", "side_Å": 12.47, "film's_density_g/cm³": 5.44}, "charge": "+1", "hydrogen_is": "H on metal", "metals_about_the_vacant_site_in_the_perfect_film": "In2GaZn", "atoms_within_4_Å_of_the_defect_or_described_below,_by_their_numbers_in_this_cell,_xyz_in_Å": "the vacant site: -0.19 -0.46 0.10; H 153: 0.00 0.00 0.00; In 3: -1.97 -0.30 0.45; In 4: 0.91 1.61 0.89; O 133: -1.03 -1.87 1.50; Zn 56: 0.67 -2.35 0.75; Ga 26: -0.04 -1.00 -2.02; O 89: 1.38 -1.85 -1.04; O 81: -1.71 -0.17 -1.80; O 105: -1.20 2.08 0.92; O 101: 0.78 0.65 2.74; O 109: 2.80 0.44 0.69; O 132: 1.07 0.09 -2.92; O 142: 0.82 2.98 -0.74; Zn 59: 3.03 -0.84 -0.80; O 144: -3.06 -2.11 -0.47; Zn 50: -1.70 -3.46 -0.74; O 97: -0.65 -2.73 -2.49; In 6: 2.42 -0.67 2.60; O 78: 2.27 -2.55 1.77; O 111: 0.15 -4.14 -0.12; Ga 14: -1.52 3.39 -0.32; Ga 13: -2.15 1.39 -2.75; O 114: -3.75 0.74 0.43", "about_this_form": ["The film doesn't go back once this defect is undone, so its changes include a lasting rearrangement."], "atoms": [{"line": "O 1s of atom 111", "is": "the most changed O within 4 Å", "neighbours_(and_how_many_O_each_metal_has)": "Ga at 1.83 Å (4 O), Zn at 2.05 Å (5 O), Zn at 2.06 Å (4 O), In at 2.20 Å (6 O)", "from_the_defect_Å": 3.7, "in_the_perfect_film": "Ga at 1.89 Å (5 O), Zn at 1.98 Å (4 O), In at 2.11 Å (6 O), Zn at 2.48 Å (6 O)", "moved_from_there_Å": 0.62, "initial-state_shift_in_r²SCAN_eV": 0.18, "of_which_the_change_from_the_perfect_film_eV": 0.65, "shift_with_the_hole_eV": {"r²SCAN": 0.14, "LAK": 0.15, "HSE06": 0.15}}, {"line": "In 3d of atom 3", "is": "the nearest metal to an H on metal", "neighbours": "O at 2.06, 2.11, 2.27, 2.30 and 2.54 Å; H at 2.04 Å; nearest metal Ga at 3.21 Å", "from_the_defect_Å": 1.82, "in_the_perfect_film": "O at 2.03, 2.08, 2.19, 2.46, 2.48 and 2.50 Å; nearest metal Ga at 3.16 Å", "moved_from_there_Å": 0.25, "initial-state_shift_in_r²SCAN_eV": 0.52, "of_which_the_change_from_the_perfect_film_eV": 0.07, "shift_with_the_hole_eV": {"r²SCAN": 0.38, "LAK": 0.38, "HSE06": 0.37}}], "other_atoms_within_4_Å": {"columns": "the atom (and its neighbours), its distance from the defect in Å, its initial-state shift in r²SCAN, and the change in that from the perfect film, in eV", "rows": ["In 4 (5 O and 1 H, was 6 O) 2.05 -0.19 0.13", "O 133 (In2Zn, was InGaZn2) 2.15 -0.26 0.11", "Zn 56 (4 O) 2.18 -0.23 0.08", "Ga 26 (4 O, was 5 O) 2.19 -0.01 0.40", "O 89 (InGaZn2) 2.39 -0.10 0.47", "O 81 (InGa2Zn) 2.46 0.36 0.46", "O 105 (In2GaZn) 2.57 -0.22 0.29", "O 101 (In2Zn) 2.92 -0.57 -0.23", "O 109 (In2Zn2) 2.92 0.20 -0.11", "O 132 (InGaZn) 3.11 -0.65 0.04", "O 142 (InGaZn, was InGa2) 3.18 0.16 0.18", "Zn 59 (4 O) 3.25 -0.04 0.02", "O 144 (InZn3) 3.36 -0.09 0.10", "Zn 50 (5 O, was 6 O) 3.47 0.05 0.27", "O 97 (InGaZn2) 3.47 -0.05 0.11", "In 6 (5 O) 3.62 -0.28 -0.23", "O 78 (InZn2) 3.63 -0.50 -0.06", "Ga 14 (4 O, was 5 O) 3.73 0.01 0.26", "Ga 13 (4 O) 3.76 -0.10 0.33", "O 114 (InGaZn) 3.77 -0.18 0.12"]}, "initial-state_shifts_in_r²SCAN_of_the_cell's_83_O": {"mean_change_from_the_perfect_film_of_the_13_within_4_Å_eV": 0.16, "greatest_eV": {"here": 0.84, "at_the_same_sites_in_the_perfect_film": 0.88}, "number_over_+0.8_eV": {"here": 1, "at_the_same_sites_in_the_perfect_film": 1}}, "rough_addition_to_the_shifts_beside_the_defect_if_it_were_alone,_with_no_background_or_free_carriers,_as_a_point_charge_in_the_film's_calculated_static_permittivity_eV": 0.23, "mean_seconds_for_one_hole_on_16_vCPUs,_with_the_last_two_starting_from_r²SCAN's_orbitals": {"the start in PBEsol": 168, "r²SCAN": 242, "LAK": 262, "HSE06": 1667}, "run_times": ["r²SCAN ground state, with core levels and field gradients, in VASP, 2 runs (154 atoms): 477 to 849 s each on 16 vCPUs (Intel Xeon).", "single points with a core hole in r²SCAN, then LAK, then HSE06, in VASP, 2 runs (154 atoms): 2,327 to 2,357 s each on 16 vCPUs (Intel Xeon).", "LAK ground state, with core levels and field gradients, in VASP (154 atoms): 534 s on 16 vCPUs (Intel Xeon).", "HSE06 ground state, with core levels and field gradients, in VASP (154 atoms): 3,433 s on 16 vCPUs (AMD EPYC)."]}